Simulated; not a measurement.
{"formula": "NaFeO2", "space_group": "Pna2_1", "property": "lattice thermal conductivity", "of": {"temperature_K": 600}, "method": {"name": "the phonons' Boltzmann equation with three-phonon, four-phonon and isotope scattering but none by spins, and wave-like tunnelling between branches, on forces from r²SCAN+U", "program": "The DFT code, phono3py 4.13 and FourPhonon 1.3, with our own scripts for the force constants", "known_error": "In our test of r²SCAN near 300 K on 7 crystals with such strongly damped phonons, it was typically a factor of 1.4 from the measured value, and mostly too low. None of those was a metal or a magnet, or held hydrogen."}, "notes": ["The conductivity is a mean over directions, for the perfect lattice as it is at 0 K, whether or not that survives to this temperature.", "The force constants were fitted to the forces in 86 randomly displaced supercells, with Born charges found by perturbation theory with PBEsol+U, on the crystal as relaxed in that, with a U of 3.5 eV on Fe.", "The forces are those of the antiferromagnetic state that was calculated, at 0 K. Heat that the spins carry is left out, and so is their scattering of phonons. That scattering would lower the lattice's part, above all where the spins are disordered. In our test at 300 K, MnF₂, MnO and MnTe, and NiO and Fe₂O₃ with a U, came out at 0.7 to 1.4 times their measured conductivities, but Cr₂O₃ at 3.4 times.", "The strongest bonds set the cubic forces' share, which says little of a loosely held atom.", "The carriers' medians are weighted by the heat that each mode carries, and that of the free path needn't be the product of the other two. These medians follow whichever modes still carry the heat, so more scattering can raise them.", "Branches are counted from the lowest at each wavevector.", "The phonons' mesh has 441 wavevectors, and a listed mode's share of the heat is that of all its equivalent wavevectors together. The modes nearest Γ also stand for the longer waves that the mesh misses, so their shares, and those of the lowest frequencies, depend on the mesh. The four-phonon rates are sampled at random, so the lifetime and share of a mode that is scattered mostly that way can be far off.", "Tunnelling between branches is in the conductivity, and is left out of the shares of the heat and of the medians.", "An element's sites are numbered in the order in which the structure lists them.", "The heat capacity and the diffusivity too are the vibrations' alone.", "Wavevectors q are in the reciprocal axes of the conventional cell.", "The remaining notes are on the crystal's structure and ground state.", "In our tests on oxides, the gap in r²SCAN with a U missed measured ones by 0.5 eV on average, and was about as often too wide as too narrow.", "r²SCAN+U can choose the wrong magnetic order, or give one to a crystal that really has none."], "caution": "Some of these results are doubtful; see the notes after them.", "structure": {"cell": {"a": 5.693, "b": 7.106, "c": 5.373}, "sites": [["Na", "4a", 0.0765, 0.1223, 0], ["Fe", "4a", 0.0691, 0.6268, 0.0135], ["O", "4a", 0.0452, 0.5897, 0.3575], ["O", "4a", 0.1129, 0.1611, 0.4316]], "relaxed_in": "r²SCAN+U (U = 2.5 eV on Fe)", "starting_structure": "a measured one from the Crystallography Open Database"}, "values": {"conductivity_W_per_m_K": 3.9, "conductivity_by_axis_W_per_m_K": {"a": 3.4, "b": 4.1, "c": 4.1}, "isotopically_pure_conductivity_W_per_m_K": 3.9, "conductivity_in_100_nm_grains_W_per_m_K": 3.1, "conductivity_by_axis_within_one_100_nm_grain_W_per_m_K": {"a": 2.8, "b": 3.3, "c": 3.3}, "frequency_below_which_heat_is_carried_in_100_nm_grains_cm-1": {"50%": 75, "90%": 192}, "percent_of_heat_by_the_lowest_three_branches_in_100_nm_grains": 60, "lattice_thermal_diffusivity_mm2_per_s": 1.4, "isochoric_heat_capacity_MJ_per_m3_K": 2.85, "heat_carriers": {"median_free_path_nm": 18, "median_speed_km_per_s": 2.8, "median_lifetime_ps": 5.3, "percent_of_heat_capacity_that_carries_half_the_heat": 1.0}, "frequency_below_which_heat_is_carried_cm-1": {"50%": 63, "90%": 180}, "percent_of_heat_by_frequency_cm-1": {"0 to 25": 10, "25 to 50": 28, "50 to 75": 23, "75 to 100": 11, "100 to 125": 7, "125 to 150": 5, "150 to 175": 5, "175 to 200": 5, "200 to 225": 3, "over 225": 4}, "percent_of_heat_by_branch": {"1": 26, "2": 27, "3": 16, "4": 4, "5": 3, "6": 3, "7 to 48": 21}, "modes_that_carry_the_most_heat": [{"branch": 2, "at": "q = (0, 1/7, 0)", "equivalent_wavevectors": 2, "frequency_cm-1": 23, "speed_km_per_s": 3.4, "lifetime_ps": 49, "percent_of_heat": 2.3}, {"branch": 2, "at": "q = (0, 0, 1/9)", "equivalent_wavevectors": 2, "frequency_cm-1": 22, "speed_km_per_s": 3.2, "lifetime_ps": 48, "percent_of_heat": 2.2}, {"branch": 1, "at": "q = (0, 1/7, 0)", "equivalent_wavevectors": 2, "frequency_cm-1": 22, "speed_km_per_s": 3.3, "lifetime_ps": 47, "percent_of_heat": 2.2}, {"branch": 1, "at": "q = (1/7, 1/7, 1/9)", "equivalent_wavevectors": 8, "frequency_cm-1": 32, "speed_km_per_s": 3.0, "lifetime_ps": 15, "percent_of_heat": 2.1}, {"branch": 2, "at": "q = (0, 1/7, 1/9)", "equivalent_wavevectors": 4, "frequency_cm-1": 29, "speed_km_per_s": 3.0, "lifetime_ps": 28, "percent_of_heat": 2.0}, {"branch": 2, "at": "q = (1/7, 0, 0)", "equivalent_wavevectors": 2, "frequency_cm-1": 28, "speed_km_per_s": 3.2, "lifetime_ps": 33, "percent_of_heat": 2.0}, {"branch": 1, "at": "q = (0, 1/7, 1/9)", "equivalent_wavevectors": 4, "frequency_cm-1": 27, "speed_km_per_s": 3.4, "lifetime_ps": 21, "percent_of_heat": 1.9}, {"branch": 2, "at": "q = (1/7, 1/7, 0)", "equivalent_wavevectors": 4, "frequency_cm-1": 32, "speed_km_per_s": 3.0, "lifetime_ps": 23, "percent_of_heat": 1.8}], "heat_capacity_weighted_anharmonic_linewidth_percent_of_frequency": 4.4, "cubic_forces_at_classical_thermal_displacements_percent_of_harmonic": 29, "four_phonon_percent_of_heat_carrying_phonons_scattering": 16, "tunnelling_percent_of_conductivity": 15}, "ground_state": {"method": "r²SCAN+U", "program": "dft", "energy_above_hull_meV_per_atom": 0, "magnetic_order": "antiferromagnetic"}, "notes_on_the_results": {"notes": ["The conductivity would be 19% higher without four-phonon scattering, and 1% lower in the relaxation-time approximation.", "Our own correction for the longest sound waves, which phono3py's mesh samples poorly, gives 11% of the conductivity.", "The grains' walls are taken to scatter every phonon. The conductivity in grains includes 0.59 W/(m K) of tunnelling, which was calculated again with the walls' scattering added to the modes' widths. The values by axis within one grain include tunnelling.", "Tunnelling isn't calculated again for the mean values without four-phonon scattering and with one isotope of each element, but is held at 0.59 W/(m K).", "By the fitted force constants, the lowest optical mode at Γ is 103 cm⁻¹, with 44% of its kinetic energy on Fe, 34% on O (22% on O1 and 13% on O2) and 22% on Na; and the lowest mode of the waves that double the cell, at q = (0, 1/2, 1/2), is 72 cm⁻¹, with 39% of its kinetic energy on O (23% on O2 and 16% on O1), 37% on Na and 23% on Fe. A mode can be low because its atoms are heavy, so these shares needn't show which atom is held most loosely.", "At 600 K its phonons are strongly damped. Heat then also shifts their frequencies, which is left out, and can change the value by a third or more.", "A separate calculation of its harmonic spectrum, by frozen waves, found no imaginary mode at its own wavevectors."]}, "run_times": {"this_property": ["Drawing of randomly displaced supercells: 2 s on 4 vCPUs (AMD EPYC).", "r²SCAN+U single point, 90 runs (spin-polarised): from 9 s (48 atoms, 2×2×2 k-mesh) to 58 s (80 atoms, 6 k-points) on 16 vCPUs, summing to 37 min.", "PBEsol+U single point (16 atoms, 48 k-points, spin-polarised): 26 s on 4 vCPUs (Intel Xeon).", "PBEsol+U single point (16 atoms, 200 k-points, spin-polarised): 22 s on 16 vCPUs (Intel Xeon).", "PBEsol+U relaxation (16 atoms, 48 k-points, spin-polarised, 4 steps): 13 s on 16 vCPUs (Intel Xeon).", "PBEsol+U single point with band energies, 2 runs (16 atoms, 200 k-points, spin-polarised): 13 s (bands at 56 k-points) and 33 s (bands at 101 k-points) on 16 vCPUs.", "PBEsol+U DFPT permittivity and Born charges with their ground state (16 atoms, 72 k-points, further k-points of its own for the field's response, spin-polarised): 82 s on 16 vCPUs (Intel Xeon).", "phono3py and FourPhonon, phonon Boltzmann transport with three-phonon scattering and randomly sampled four-phonon processes, after a fit of force constants to given forces (16 atoms, 441 three-phonon q-points): 2.7 min on 16 vCPUs (Intel Xeon).", "Together these used 11 vCPU-hours."]}}